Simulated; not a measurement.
{"molecule": "ZnCp2", "what": "The cross section and rate for the ionisation of bis(cyclopentadienyl)zinc by electrons, with its polarisability, in the gas", "formula": "C10H10Zn", "ligands": {"Cp": "cyclopentadienyl"}, "about": "Each species is calculated as one molecule in vacuum, in its lowest form found. Molecules are chosen to fill series, and some have never been made.", "series": ["The ions of MCp2, in the gas", "The ions of ZnCpX, in the gas", "The ions of ZnX2, in the gas", "The ions of ZnCp₂₋ₙMeₙ, in the gas", "The ions of ZnCp₂₋ₙEtₙ, in the gas", "The ions of ZnCp₂₋ₙClₙ, in the gas"], "method": {"structure": "The lowest form found of the neutral, a singlet, from starts that the learned potential OrbMol-v2 proposed. It was relaxed in ωB97X-D3(BJ), in PySCF.", "cross_section": "The binary-encounter-Bethe (BEB) model of Kim and Rudd (Phys. Rev. A 50, 3954), a formula with no fitted constant, on the binding and kinetic energies of Hartree–Fock orbitals from PySCF 2.15.1. Those are in def2-TZVP. The level with the largest share (98%) of the orbital that ωB97X-D3(BJ)'s ion lacks is moved to ωB97M-V's vertical ionisation energy, as is any that lies above that, and the others keep Hartree–Fock's energies, which are often too deep. The rates depend strongly on those levels, so they're rougher than the peak. It's the total over all the ions that a collision gives, but leaves out excitation followed by autoionisation. Orbitals of like energies are listed together. Atoms beyond Ne have that basis uncontracted, and SBKJC core potentials, after Huo and Kim (Chem. Phys. Lett. 319, 576). Ionisation from those cores is left out.", "on_G₀W₀'s_levels": "The same sum, on ωB97X-D3(BJ)'s orbitals in that basis, with their binding energies from PySCF's G₀W₀ (density-fitted, by analytic continuation), and with no level moved. Each estimates a band of the photoelectron spectrum, without spin–orbit coupling, though beyond about 20 eV a real band often breaks up into satellites. Levels that DFT puts deeper than 40 eV only keep DFT's energies, and are marked so. A level's make-up is Löwdin's, in the free atoms' orbitals.", "dipole_and_polarisability": "ωB97M-V without its VV10 term, in PySCF, with all electrons in x2c-TZVPPall and diffuse functions. The polarisability is the electronic part alone, from the dipole in small static fields."}, "checks_against_measurements": ["On 13 measured peak cross sections of main-group molecules (etchants, CO2 and halides of Si, Ga, Ge and Sn), BEB on Hartree–Fock's levels is off by a mean of 1.54 Å² (20.6%), and it misses the limits that were set beforehand (20% in values, 50% in their differences, and 85% of those with the right sign). Its mean signed error is -9.8%, and its largest is 3.71 Å². Its differences between related molecules are 38% off, and 10 of the 11 that are clearly not zero have the right sign. On those 13, BEB on G₀W₀'s levels is off by 22.7%, and misses the limits too. On 7 more (alcohols, oxides of nitrogen and C2H2), which are too few to judge, the two are off by 12.5% and 20.6%, or 16.1% and 19.5% with a rough value for SiMe4.", "The rates, and the cross sections away from the peak, aren't checked.", "On 240 measured photoelectron bands up to 20 eV, of 50 small closed-shell molecules with no metal (matched in order), G₀W₀ is off by a mean of 0.24 eV (1.6%) and at most 1.0 eV, which passes the limit of 3% that was set beforehand. On 58 measured first bands of closed shells, many with heavy atoms, G₀W₀ is off by a mean of 0.15 eV (1.3%) and at most 0.5 eV, which passes the limit of 3% that was set beforehand. Radicals' aren't checked.", "On 16 measured polarisabilities (of hydrides, halides, three metallocenes and OsO4), ωB97M-V is off by a mean of 0.31 Å³ (3.6%), which passes the limit of 6% that was set beforehand, as do its trends. It had no case like this one, so this counts as unchecked."], "vertical_ionisation_energy_eV": {"ωB97M-V": 7.75, "PBE0-D3(BJ)": 7.55, "r²SCAN-D4": 7.4, "B2GP-PLYP-D3(BJ)": 7.74}, "Hartree–Fock_orbitals_[binding_eV,kinetic_eV,electrons]": [[7.7, 32.9, 2, "moved to the ionisation energy"], [8.4, 33.7, 2], [9.1, 30.3, 4], [13.3, 29.4, 2], [13.7, 36.9, 4], [14.5, 36.2, 6], [14.6, 32.7, 2], [15.1, 36.6, 4], [15.5, 27.1, 2], [18.5, 28.7, 2], [19.2, 48.2, 2], [19.5, 42.4, 4], [20.2, 51.2, 4], [21.8, 277.8, 8], [21.8, 285.6, 2], [25.6, 44.2, 4], [26.4, 46.4, 4], [31.0, 38.3, 2], [32.2, 38.0, 2], [106.3, 151.1, 6], [158.5, 79.1, 2], [305.5, 435.9, 20]], "BEB_cross_section_Å²": {"8 eV": 0.058, "10 eV": 1.18, "12 eV": 2.71, "15 eV": 4.96, "20 eV": 9.72, "30 eV": 16.9, "50 eV": 23.1, "70 eV": 24.4, "100 eV": 23.8, "200 eV": 19.1, "500 eV": 11.5, "1000 eV": 7.09}, "its_peak": {"eV": 74, "Å²": 24.4}, "BEB_rate_coefficient_for_Maxwellian_electrons_m³_per_s": {"kT = 2 eV": {"value": 1.4e-15, "with_the_methods'_highest_and_lowest_ionisation_energies": [1.4e-15, 1.5e-15]}, "kT = 3 eV": {"value": 7.9e-15, "with_the_methods'_highest_and_lowest_ionisation_energies": [7.9e-15, 8.4e-15]}, "kT = 5 eV": {"value": 4e-14, "with_the_methods'_highest_and_lowest_ionisation_energies": [4e-14, 4.2e-14]}, "kT = 10 eV": {"value": 1.8e-13, "with_the_methods'_highest_and_lowest_ionisation_energies": [1.8e-13, 1.8e-13]}}, "on_G₀W₀'s_levels": {"G₀W₀_levels_[binding_eV,kinetic_eV,electrons,make-up]": [[7.8, 38.0, 2, "98% C 2p"], [8.4, 38.5, 2, "90% C 2p"], [9.0, 34.7, 4, "95% C 2p"], [12.4, 35.7, 4, "79% C 2p"], [12.4, 39.6, 2, "77% C 2p"], [13.2, 38.0, 8, "77% C 2p"], [13.8, 42.0, 4, "70% C 2p, 26% H 1s"], [14.1, 46.1, 2, "78% C 2p"], [16.3, 209.7, 2, "65% Zn 3d, 22% C 2p"], [16.5, 171.1, 2, "52% Zn 3d, 29% C 2p"], [16.6, 244.4, 2, "77% Zn 3d"], [16.6, 278.2, 4, "90% Zn 3d"], [17.0, 132.3, 2, "39% Zn 3d, 35% C 2p"], [17.5, 83.7, 2, "42% C 2p"], [17.6, 50.7, 2, "46% C 2p, 24% H 1s"], [17.9, 84.1, 2, "40% C 2p, 22% Zn 3d"], [18.1, 50.0, 4, "46% C 2p, 24% C 2s"], [21.9, 42.9, 4, "55% C 2s, 29% C 2p"], [22.6, 43.9, 4, "55% C 2s, 30% C 2p"], [26.1, 38.8, 2, "66% C 2s, 23% C 2p"], [27.1, 38.3, 2, "63% C 2s, 26% C 2p"], [90.6, 150.4, 6, "100% Zn 3p", "DFT's"], [137.9, 78.7, 2, "99% Zn 3s", "DFT's"], [279.6, 435.4, 20, "99% C 1s", "DFT's"]], "BEB_cross_section_Å²": {"8 eV": 0.0357, "10 eV": 1.1, "12 eV": 2.52, "15 eV": 5.45, "20 eV": 10.8, "30 eV": 18.7, "50 eV": 25.2, "70 eV": 26.7, "100 eV": 26.1, "200 eV": 21.2, "500 eV": 12.9, "1000 eV": 7.95}, "its_peak": {"eV": 75, "Å²": 26.7}, "BEB_rate_coefficient_for_Maxwellian_electrons_m³_per_s": {"kT = 2 eV": 1.3e-15, "kT = 3 eV": 8.2e-15, "kT = 5 eV": 4.3e-14, "kT = 10 eV": 2e-13}, "agreement": "Its first level, at 7.82 eV, is 1% above ωB97M-V's vertical ionisation energy. Its peak is 9% above that on Hartree–Fock's levels, and its rate at kT = 3 eV is 3% above theirs."}, "in_ωB97M-V": {"dipole_moment_D": 1.68, "mean_polarisability_Å³": 19.8}, "atoms_in_ωB97X-D3(BJ)_Å": "Zn 0.000 0.000 0.000; C 1.594 -0.135 -1.203; C 0.859 -0.788 -2.294; C 0.971 -2.155 -2.133; C 1.808 -2.425 -0.997; C 2.218 -1.226 -0.446; H 2.057 0.852 -1.310; H 0.322 -0.263 -3.086; H 0.489 -2.912 -2.756; H 2.061 -3.419 -0.621; H 2.890 -1.092 0.404; C -1.822 1.254 0.584; C -2.232 -0.063 0.228; C -1.629 -0.976 1.146; C -0.852 -0.216 2.073; C -0.970 1.159 1.722; H -2.117 2.174 0.079; H -2.895 -0.330 -0.595; H -1.756 -2.059 1.151; H -0.275 -0.621 2.905; H -0.498 1.994 2.241", "run_times": ["ωB97X-D3(BJ) relaxations of a neutral species, with its vibrations, and its single points in four functionals and with spin–orbit coupling, and its ions at that structure, its Hartree–Fock orbitals and its dipole in small fields, in PySCF (21 atoms): 653 s on 16 vCPUs (AMD EPYC).", "ωB97X-D3(BJ) single points of a neutral and its cation, with the neutral's Hartree–Fock orbitals and G0W0 levels, in PySCF (21 atoms): 357 s on 16 vCPUs (Intel Xeon)."]}